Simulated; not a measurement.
{"formula": "Fr2NaNiF6", "space_group": "I4/mmm", "property": "magnetocrystalline anisotropy and orbital moments", "method": {"name": "r²SCAN with spin–orbit coupling", "program": "dft", "known_error": "Our tests hardly cover such a crystal, and so don't give its error."}, "notes": ["These values belong to the calculated collinear order, which may well not be the real one, and another order would have others.", "None of the insulators with first-row d³ or high-spin d⁵ ions that we set against measurement had a measured anisotropy over 0.3 meV per magnetic atom. Where the calculated one was larger, PBE and r²SCAN have differed by as much as a factor of two or three.", "The finest k-mesh has 343 points, with a smearing of 0.05 eV.", "An element's sites are numbered as they come in the structure.", "The remaining notes are on the crystal's structure and ground state.", "Nearly all the compounds of Fr from which the hull is built are copies of like elements' compounds, so a missing competing phase is likelier than usual.", "In our tests on five chlorides and bromides, the gap in r²SCAN with a U was up to 1.5 eV too narrow. We have tested no fluoride, whose gap may be several eV too narrow.", "With spin–orbit coupling a gap in r²SCAN+U is usually too narrow, so it needn't be nearer the real one than the gap without.", "r²SCAN+U can choose the wrong magnetic order, or give one to a crystal that really has none.", "With a U, an order of the d orbitals can distort a crystal far more than it really does."], "caution": "Some of these results are doubtful; see the notes after them.", "values": {"spin_magnetisation_T": 0.07}, "structure": {"cell": {"a": 6.263, "c": 8.736}, "sites": [["Fr", "4d", 0, 0.5, 0.25], ["Na", "2a", 0, 0, 0], ["Ni", "2b", 0, 0, 0.5], ["F", "4e", 0, 0, 0.2647], ["F", "8h", 0.2929, 0.2929, 0]], "relaxed_in": "r²SCAN+U (U = 2.4 eV on Ni)", "starting_structure": "a guess, made by putting other elements into another crystal's structure, with its cell estimated from like compounds, by learned potentials and a fit to DFT's volumes"}, "ground_state": {"method": "r²SCAN+U", "program": "dft", "energy_above_hull_meV_per_atom": 21, "magnetic_order": "ferromagnetic", "kind_of_order_is_decided_in_this_method": false}, "notes_on_the_results": {"notes": ["These values may be far off, even in sign, since it is an insulator whose Ni has 4 of one spin's d orbitals, and 3 of the other's, over 80% full.", "The anisotropy is from self-consistent runs with spin–orbit coupling, since second variation fails for it. In r²SCAN, without the coupling, the spin moments within atomic spheres are Ni 0.86, F1 0.08 μB. This calculation leaves out the U, so its moments and gap differ from the ground state's. Without spin–orbit coupling, and on a rough k-mesh, the gap is about 0.9 eV. With the coupling, the narrowest in the self-consistent runs is 0.91 eV.", "The spins come out lying in the plane at right angles to c. Along c they cost 0.40 meV per magnetic atom more, so K = −0.376 MJ/m³.", "No orbital moments are given, since they come from second variation, which fails for this crystal.", "The anisotropy field 2|K|/M would be 13.9 T, but no field, magnetic hardness or energy product is given as a value where μ₀M is under 0.2 T.", "The anisotropy is for 0 K, and includes the dipolar energy. The anisotropy belongs to the distorted crystal, and can be quite different in space group Fm-3m, with which the relaxation began.", "The remaining notes are on the crystal's structure and ground state.", "The crystal's relaxation began in space group Fm-3m with 10 atoms in the primitive cell, and didn't keep that symmetry.", "The magnetic order is undecided, since the lowest states are too close to rank with confidence.", "The gap depends on the order: in r²SCAN+U and on the same k-points, another state, with opposed spins and no net moment, has a gap that is 0.08 eV wider."]}, "run_times": {"this_property": ["r²SCAN single point with force-theorem magnetic anisotropy, stopped by an error (10 atoms, 75 k-points, spin-polarised): 15 s on 16 vCPUs (Intel Xeon).", "r²SCAN single point, 2 runs (10 atoms, spin-polarised): 42 s (75 k-points) and 62 s (5×5×5 k-mesh) on 4 vCPUs (Intel Xeon).", "pymatgen, Ewald sums of magnetic dipoles: 1 s on 4 vCPUs (AMD EPYC).", "r²SCAN+SOC single point, 3 runs (10 atoms, 5×5×5 k-mesh): 1.9 to 2.6 min each on 4 vCPUs (Intel Xeon), summing to 7.1 min.", "r²SCAN+SOC single point, 3 runs (10 atoms, 7×7×7 k-mesh): 60 s to 1.7 min each on 16 vCPUs (Intel Xeon), summing to 4.2 min.", "Together these used 1.8 vCPU-hours."]}}